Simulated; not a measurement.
{"formula": "Ba2ScSbO6", "space_group": "Fm-3m", "property": "point defect", "of": {"defect": "Si on Sb's site"}, "method": {"name": "HSE06 supercell at one k-point, with the atoms held where r²SCAN left them after a search in PBEsol, and corrected for its size", "program": "VASP 6.6.1, with our DFT code for the band gap and the permittivities, and pydefect 0.10.1 for the correction", "known_error": "Only two deep acceptors' levels were checked, which were 0.06 and 0.13 eV deeper than measured; it binds localised holes less deeply than our study in r²SCAN, by up to 2 eV in the widest gaps."}, "notes": ["Each charge's spin was chosen at a k-point that splits degenerate levels, and in PBEsol unless another came close there, so a higher one may be the true one. Only the nearest neighbours are listed, so longer bonds may be left out.", "The remaining notes are on the crystal's structure and ground state.", "The gap in r²SCAN is typically 20 to 30% too narrow, by our tests."], "caution": "Some of these results are doubtful; see the notes after them.", "structure": {"cell": {"a": 8.221}, "sites": [["Ba", "8c", 0.25, 0.25, 0.25], ["Sc", "4a", 0, 0, 0], ["Sb", "4b", 0.5, 0.5, 0.5], ["O", "24e", 0.257, 0, 0]], "relaxed_in": "r²SCAN", "starting_structure": "a calculated one from the Materials Cloud three-dimensional crystals database, as copied in the data set Massive Atomic Diversity"}, "values": {"host_band_gap_eV": 5.34, "stable_charges": null, "transition_levels": [{"charges": "+1/0", "above_valence_band_eV": null, "below_conduction_band_eV": null}, {"charges": "0/-1", "above_valence_band_eV": 1.12, "below_conduction_band_eV": 4.23}]}, "ground_state": {"method": "r²SCAN", "program": "our DFT code", "energy_above_hull_meV_per_atom": 0, "magnetic_order": "none"}, "notes_on_the_results": {"notes": ["Charges from +3 to −1 were calculated, in a supercell of 60 atoms whose images lie 10.1 Å apart. There, at one mean-value k-point, away from Γ, VASP relaxed 17 defect structures with PBEsol, and then, with r²SCAN, the best at each charge that the defect held. A relaxation stops, often at its first step in the second functional, once it is predicted to gain under 4 meV more in the first or 8 meV in the second, and that gain is counted. One that runs out of steps may have up to 50 meV left. The size correction (after Kumagai and Oba) uses a static permittivity of 20.", "VASP then ran HSE06 on five of the defect's structures and on the perfect cell, with the atoms held. Those are the states that were stable in r²SCAN or might become so, and the hybrid hasn't tested any other charge. The valence-band top is the perfect cell's highest level, moved by r²SCAN's step from its k-point to the true top, and the gap of 5.3 eV is HSE06's by our DFT code. These values leave out spin–orbit coupling, which hardly changes the ground state's gap.", "The study in r²SCAN has these doubts. At a charge of +2 the last hole lies on the host, is repelled by the defect, and is bound by less than the valence-band top moves from r²SCAN to HSE06, so that charge isn't counted. At a charge of +1, but for the move of the valence-band top to HSE06's, holes are bound hardly more deeply than in the perfect crystal, if at all, and may lie on the host. So that charge isn't counted. By this method a hole also traps itself in the perfect crystal, by 0.27 eV, so no more than the rest of its depth binds it to the defect. Whether a charge more positive than 0 is stable isn't known, since that turns on an energy that this method can't give. The hybrid ran only on its structures, so a level beside a charge of +1 isn't settled here either.", "A charge of +2 isn't counted, since in r²SCAN the last carrier at +2 lies on the host, and is repelled by the defect.", "As the Fermi level rises through the gap, the defect's charge seems to go from +2 to +1, then 0, then −1. (+2/+1) isn't settled, and came out 0.47 eV above the valence-band top and 4.87 eV below the conduction-band bottom. (+1/0) isn't settled, and came out 0.52 eV above the valence-band top and 4.82 eV below the conduction-band bottom. (0/−1) lies 1.12 eV above the valence-band top and 4.23 eV below the conduction-band bottom.", "Counting from the valence-band top, the study from r²SCAN's energies, in the same gap, has (+2/+1) at 0.60 eV; (+1/0) unsettled at 0.98 eV; (0/−1) at 1.34 eV. That study's energy at a charge of 0 isn't plain r²SCAN's, whose self-interaction tends to spread a carrier. The trapped hole's energy is taken from its orbital, as calculated in the same structure without that carrier. Not all of that study's levels are settled.", "At a charge of −1, it has 6 O at 1.88 Å, where Sb had 6 O at 2.00 Å. At a charge of 0, with one unpaired electron and 87% of the atoms' spin on two O, it has 6 O at 1.79 to 1.93 Å, where Sb had 6 O at 2.00 Å. At a charge of +1, with two unpaired electrons and 89% of the atoms' spin on six O, it has 6 O at 1.82 Å, where Sb had 6 O at 2.00 Å. At a charge of +2, with one unpaired electron and 91% of the atoms' spin on six O, it has 6 O at 1.80 Å, where Sb had 6 O at 2.00 Å.", "At a charge of +2, HSE06 leaves a force of 0.9 eV/Å, net of any in the perfect cell, on an atom, so that state might gain up to some tenths of an eV by relaxing. With self-interaction taken out, the study in r²SCAN traps a hole 1.34 eV from the valence-band top, at a charge of 0. Methods can differ by half an eV or more on such a carrier, even on one structure.", "HSE06 often makes so wide a gap too narrow, by a few tenths of an eV or, in the widest, by over 2 eV, so levels may lie further from one edge or both than is given, and one just inside the true gap may be missed."]}, "run_times": {"this_property": ["Our DFT code, HSE06 single point (10 atoms, 4×4×4 k-mesh): 12 s on 16 vCPUs (Intel Xeon).", "Our DFT code, r²SCAN single point with band energies (10 atoms, 5×5×5 k-mesh, bands at 4 k-points): 8 s on 4 vCPUs (Intel Xeon).", "Our DFT code, r²SCAN DFPT Γ-point phonons, permittivity and Born charges with their ground state (10 atoms, 4×4×4 k-mesh, further k-points of its own for the field's response): 37 s on 4 vCPUs (AMD EPYC).", "pydefect, finite-size charge corrections, 29 runs: 2 to 5 s each on 4 vCPUs, summing to 98 s.", "Its runs, timed or not, include those on the perfect crystal, and the semilocal search for the defect's structures."]}}